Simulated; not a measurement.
{"defect": "a dangling bond on Si, backed by two Ge and one Si", "passivant": "H", "place": "0.6 Å into the Si₀.₇₅Ge₀.₂₅ from interface 4, the lower (001) face of Si₀.₇₅Ge₀.₂₅ under SiO₂", "stack": "HfO₂/SiO₂ on Si₀.₇₅Ge₀.₂₅(001)", "series": ["one dangling bond's passivants (at H116, a dangling bond on Si, backed by two Ge and one Si) in a stack of HfO₂/SiO₂ on Si₀.₇₅Ge₀.₂₅(001), by the passivant", "H on the dangling bonds in a stack of HfO₂/SiO₂ on Si₀.₇₅Ge₀.₂₅(001)", "H, at the dangling bond that H116 leaves in a stack of HfO₂/SiO₂ on Si(001), and in stacks of the same bonding, by the channel's share of Ge"], "model": "The clean cell has 289 atoms and is 10.9 × 10.9 Å in the plane. It repeats 16 Å of Si₀.₇₅Ge₀.₂₅, 6 Å of amorphous SiO₂, 10 Å of amorphous HfO₂ and 6 Å of amorphous SiO₂, with no vacuum. The cell is a periodic stack of 16 Å of Si₀.₇₅Ge₀.₂₅(001), at Si's r²SCAN lattice in the plane, and 10 Å of amorphous HfO₂, of about 9.5 g/cm³, with 6 Å of amorphous SiO₂ between them on each side. The alloy is ordered, and its outermost plane on each face is all Si. The channel's two faces have 24 Si–O and 4 Si–H bonds, and 2 Si–Si between their own atoms. The film has just enough oxygen to close every shell. The learned potentials NEP89 and PET-MAD melted the film and cooled it over about 160 ps, with restraints that kept the faces' chosen bonds, the layers and a small dipole, and kept it from crystallising. It was chosen from several such quenches for a clean gap and a weak field in the channel, in r²SCAN, as HfO₂/SiO₂ on Si(001), whose elements were then changed. r²SCAN made and undid 12 defects in it, to let it settle, and relaxed its atoms and its period. A real interface has many local structures, and this is only one model.", "method": "Plane-wave PAW DFT in our DFT code, with waves that fade out about a cutoff of 510 eV and end at 561, the one k-point (¼, ¼, ¼) and 0.01 eV of Gaussian smearing. The meta-GGA r²SCAN and the screened hybrid HSE06 each relaxed all the atoms, at a fixed lattice. The learned potential PET-MAD, which knows no charge, relaxed 11 starts of the bare defect and 13 with the passivant, and proposed their forms. Rough neutral single points, and then the relaxed states' orbitals, suggested which charges could be stable with the Fermi level between about -1.6 and 2.5 eV on HSE06's scale below. No charge past ±4 was tried, nor past ±2 in a cell that differs from the clean one only by an O atom or an added H. r²SCAN relaxed the likeliest forms, and any that were built by rule, with the charge +1, 0 or −1 when bare and 0 with the passivant. In each charge that the passivated one held, it also relaxed any new form among the lowest two that another learned potential found from those forms and 32 or more distortions. HSE06 relaxed the lowest of them, and further starts. Each charge's lowest state was then solved again with a free spin and a search for lower electronic states. A charge counts only if it stays at the defect, and its periodic images are removed by this study's own solution of Komsa and Pasquarello's model for layered dielectrics. The single points are only of the charges that HSE06 holds. So small a cell can't show a shallow level. A layer's band edges are calculated apart, in the same functional on a k-mesh, and lined up by the potential at its inner atoms. They are the bulk material's, and lack a thin layer's confinement, though a monolayer's are those of the lone sheet. A crystal's have r²SCAN's shift from spin–orbit coupling, which nothing else has, and a glass's lie in the tails of its bands. No energy has vibrations or temperature.", "known_errors": "Against 10 measured activation energies of H₂'s reaction with dangling bonds and of the H's loss, with zero-point terms, HSE06 was 0.35 eV off on average (16% of their size). That missed our marks, but beat predicting no change between like cases. The others' mean misses were: HISS 0.36 eV (17%), r²SCAN 0.39 eV (18%). At the Si and Ge of a channel, its barriers counted from H₂ in the gas were on average 0.33 eV too low (21%), and its energies to free an H atom 0.48 eV too high (18%). Some of the measured barriers count from H₂ dissolved in the oxide, which could move that first error by 0.1 eV (6%) either way. Those are all in Si, SiGe, SiC or SiO₂, and no other material's, passivant's or step's energy was checked. r²SCAN's anharmonic X–H stretches were on average 2.6% from 12 measured ones, some of them on free surfaces. That failed our check, as it did no better between like cases than predicting no change. Against 10 measured levels of dangling bonds at Si and SiC under SiO₂, HSE06 was 0.58 eV off on average (28% of the gap). That failed our check, as it did no better between like cases than predicting no change. On Si its +1/0 levels were on average 0.31 eV too low (28%), and its 0/−1 levels 0.13 eV too high (12%). On SiC those of a C adatom over a second-layer C, which may not be the measured centre, were 2.01 eV too high (62%). Against 46 measured levels of main-group defects in bulk crystals, placed in the middle of such stacks' channels, HSE06 gave a value for 43, and was 0.13 eV off on average (7% of the gap). That missed our marks, but beat predicting no change between like cases. Against 24 measured levels of transition metals placed likewise, HSE06 was 0.18 eV off on average (13% of the gap). That passed our check. Against 9 measured levels in insulators, which are less surely assigned, HSE06 gave a value for 7, and was 0.54 eV off on average (8% of the insulator's calculated gap), mostly too low. That missed our marks, but beat predicting no change between like cases. Against 36 measured valence offsets at insulators, HSE06 was 0.73 eV off on average (36% of their size), mostly too low. That missed our marks, but beat predicting no change between like cases. HSE06's isotropic hyperfine couplings were a median of 22% from 9 measured ones. That missed our marks, but beat predicting no change between like cases. This stack's HSE06 barrier for holes from amorphous HfO₂ into amorphous SiO₂, as a mean over its interfaces, is 0.54 eV (53%) under the median of 2 laboratories' measurements. A 4×4 k-mesh moved r²SCAN's formation energies of seven defects by up to 0.03 eV (about 1%) in a stack on Si that is 12 Å wide, and a Si vacancy's by 0.18 eV (about 5%) in one of 11 Å. The search for forms had one round unless the method says two, and it can miss a lower one, above all in a glass. After one round, a harder search put some charge over 0.1 eV lower in r²SCAN in 18 of 70 random defects, by 0.55 eV on average (19% of those formation energies) and up to 1.3. After two, a third round did so in 8 of 50 others, by 0.47 eV on average (23% of those formation energies) and up to 1.0. A state with fewer than two unpaired electrons had our DFT code's light search for lower electronic states, and its standard one lowered none of 180 such states. In 139 defects, VASP's r²SCAN levels on the same structures differed by 0.02 eV on average (0.8% of the first layer's HSE06 gap). In 73 cases drawn at random, a wider search from another seed found a passivated form over 0.1 eV lower in r²SCAN for 21, by up to 3.44 eV (74% of its binding energy). In 69 cases, VASP's r²SCAN binding energy on the same structures differed by 0.03 eV on average (0.5%).", "notes": ["The passivated site is the clean stack's own, which was built round this H.", "In each charge the search preferred forms in which the passivant stays as a cap on that atom. One with other bonds can be lower.", "The lone interstitial: In HSE06's charge +1 it brings the new bonds Si39–H290 and Si47–H290. In HSE06's charge −1 it brings the new bond Si52–H290.", "Bare: At a level outside the gap of Si₀.₇₅Ge₀.₂₅, one of the two charges would in time give its carrier to those bands. It stays at the defect here, since this thin cell's gap is wider or its own atoms hold it.", "With the passivant: No other charge was run, as no form had an orbital at the defect that could take one in that range. This cell can't show a shallow level.", "With the passivant: The defect may have further levels in its own layer's wider gap, since a charge whose orbital lies in the bands of Si₀.₇₅Ge₀.₂₅ can't be kept on it here."], "conventions": "Edges, levels and orbitals count from each functional's own valence edge of Si₀.₇₅Ge₀.₂₅, where that layer comes nearest to the bare defect, though a lone interstitial inside that layer counts from the edge at its own place. A built-in field makes that edge vary with depth, which moves any energy that changes the charge. A binding energy is what it takes to remove the passivant, and a reaction energy is negative where passivation gives energy off. An energy at an edge or at mid-gap has the Fermi level there in Si₀.₇₅Ge₀.₂₅, and each defect in its lowest held charge. Atoms keep their numbers in the clean stack, added ones follow those, and z runs across the layers. Each near atom is at its periodic image nearest the defect, so a bond may cross the cell's edge. An IAO charge is an atom's charge in our DFT code's intrinsic atomic orbitals.", "band_edges_eV": {"HSE06": {"Si₀.₇₅Ge₀.₂₅": {"valence": 0.0, "conduction": 0.91}, "amorphous HfO₂": {"valence": -3.5, "conduction": 2.05}, "amorphous SiO₂": {"valence": -4.07, "conduction": 3.4}}, "HISS": {"Si₀.₇₅Ge₀.₂₅": {"valence": 0.0, "conduction": 1.17}, "amorphous HfO₂": {"valence": -3.94, "conduction": 2.42}, "amorphous SiO₂": {"valence": -4.61, "conduction": 3.93}}, "TASK": {"Si₀.₇₅Ge₀.₂₅": {"valence": 0.0, "conduction": 0.84}, "amorphous HfO₂": {"valence": -3.25, "conduction": 2.07}, "amorphous SiO₂": {"valence": -3.86, "conduction": 4.64}}, "r²SCAN": {"Si₀.₇₅Ge₀.₂₅": {"valence": 0.0, "conduction": 0.57}, "amorphous HfO₂": {"valence": -2.99, "conduction": 1.46}, "amorphous SiO₂": {"valence": -3.46, "conduction": 2.9}}, "G₀W₀ from HSE06, in the bulk crystal, on HSE06's scale, with no like correction to the defect's levels": {"known_error": "G₀W₀'s edges aren't shown to be better than the hybrids'. It has no vertex terms or vibrations, its gap of Si is 1.41 eV, or 26% over the 1.12 measured at room temperature, and a start from r²SCAN made seven crystals' gaps 6 to 15% narrower.", "Si₀.₇₅Ge₀.₂₅": {"valence": -0.55, "conduction": 0.63}}}, "binding_energy_eV": {"against a free H atom": {"with both in charge 0": {"HSE06": 3.32, "HISS": 3.4, "r²SCAN": 3.34}, "at the valence edge": {"HSE06": 3.32, "HISS": 3.4, "r²SCAN": 3.34}, "at mid-gap": {"HSE06": 3.32, "HISS": 3.4, "r²SCAN": 3.34}, "at the conduction edge": {"HSE06": 2.89, "HISS": 3.03, "r²SCAN": 3.05}}, "against interstitial H, as found at one place 6.6 Å into the Si₀.₇₅Ge₀.₂₅": {"at the valence edge, where HSE06 gives that the charge +1": {"HSE06": 2.12, "r²SCAN": 2.25}, "at mid-gap, where HSE06 gives that the charge +1": {"HSE06": 2.58, "r²SCAN": 2.53}, "at the conduction edge, where HSE06 gives that the charge −1": {"HSE06": 1.79, "r²SCAN": 1.98}}}, "reaction_energy_at_mid-gap_eV": {"exchanging atoms with H₂ molecules": {"HSE06": -1.05, "HISS": -1.13, "r²SCAN": -1.0}}, "effect on the gap of Si₀.₇₅Ge₀.₂₅": {"bare, it has a deep level in the gap; with the passivant, it is neutral across the gap": ["HSE06", "HISS", "r²SCAN"]}, "lowest_held_charges_as_the_Fermi_level_rises_through_that_gap": {"bare": {"HSE06": ["0", "−1"], "HISS": ["0", "−1"], "TASK": ["0", "−1"], "r²SCAN": ["0", "−1"]}, "passivated": {"HSE06": ["0"], "HISS": ["0"], "r²SCAN": ["0"]}}, "charge_transition_levels_eV": {"bare": {"+1/0": {"HSE06": -0.3, "HISS": -0.25, "TASK": -0.45}, "0/−1": {"HSE06": 0.49, "HISS": 0.81, "TASK": 0.43, "r²SCAN": 0.28}}, "passivated": "No deep level was found."}, "agreement_of_the_functionals": {"spread_of_the_binding_energy_at_mid-gap": "0.08 eV, or 2% of HSE06's binding energy", "all_give_the_reaction_with_the_elements_one_sign": true, "all_give_one_effect_on_the_gap": true}, "bare_at_mid-gap_in_HSE06": [{"charge": "0", "net_spin_moment_mu_B": 1, "atoms": [{"atom": "Si6", "bonds_angstrom": {"Ge16": 2.363, "Ge9": 2.365, "Si5": 2.393}, "bond_angles_degrees": [103.6, 106.4, 109.9], "iao_charge": -0.01, "iao_charge_in_the_clean_stack": 0.11}], "largest_move_of_a_host_atom_angstrom": {"within 5 Å": 0.12, "beyond": 0.08}, "hirshfeld_spins": {"Si6": 0.55}, "hyperfine_couplings_MHz": [{"atom": "Si6", "isotope": "Si-29", "isotropic": -297.1, "principal_values": [-434.2, -229.7, -227.4]}, {"atom": "Si21", "isotope": "Si-29", "isotropic": -46.2, "principal_values": [-53.0, -43.4, -42.1]}, {"atom": "Si22", "isotope": "Si-29", "isotropic": -39.2, "principal_values": [-46.0, -36.2, -35.3]}, {"atom": "Si5", "isotope": "Si-29", "isotropic": -11.0, "principal_values": [-23.6, -5.5, -3.7]}], "localised_orbitals": [{"eV": -0.62, "spin": "up", "filling": 1.0, "share_on_the_near_atoms": 0.65, "largest_shares": {"Si6": 0.32, "Ge16": 0.05, "Si21": 0.05}}, {"eV": 0.89, "spin": "down", "filling": 0.0, "share_on_the_near_atoms": 0.74, "largest_shares": {"Si6": 0.39, "Si5": 0.07}}], "included_correction_for_periodic_images_eV": 0.0}], "passivated_in_HSE06": [{"charge": "0", "net_spin_moment_mu_B": 0, "atoms": [{"atom": "Si6", "bonds_angstrom": {"H116": 1.474, "Ge16": 2.358, "Ge9": 2.362, "Si5": 2.405}, "bond_angles_degrees": [104.9, 105.7, 109.0, 109.1, 111.1, 116.3], "iao_charge": 0.11, "iao_charge_in_the_clean_stack": 0.11}, {"atom": "H116", "bonds_angstrom": {"Si6": 1.474}, "iao_charge": -0.08, "iao_charge_in_the_clean_stack": -0.08}], "distances_across_the_defect_angstrom": {"Si6–H116": 1.47}, "largest_move_of_a_host_atom_angstrom": {"within 5 Å": 0.01, "beyond": 0.0}, "included_correction_for_periodic_images_eV": 0.0, "near_atoms_angstrom": {"Si6": [-0.25, -0.22, 0.66], "H116": [0.25, 0.22, -0.66], "Ge9": [1.57, -1.03, 1.93], "Ge16": [-1.08, 1.61, 1.9], "Si5": [-1.88, -1.98, 0.66], "O276": [1.07, -0.53, -2.77], "O213": [-0.82, 1.5, -2.57], "Si131": [-0.46, 0.02, -3.11], "O161": [-1.65, -0.91, -2.58], "O111": [2.31, -2.15, -0.96], "O115": [-2.33, -2.63, -0.78], "Si243": [2.4, -1.46, -2.41], "O117": [-2.58, 2.58, -0.89], "Si257": [-1.96, 2.65, -2.38], "Si21": [-2.47, 0.31, 3.3], "Si22": [0.38, -2.49, 3.34], "O113": [3.3, 2.47, -0.94], "Si13": [-3.7, -1.01, 1.78], "Si14": [-0.87, -3.73, 1.8]}}], "hydrogen's_vibrations_in_r²SCAN": {"charge": "0", "stretches_with_only_that_bond's_atoms_moving_per_cm": [{"bond": "Si6–H116", "length_angstrom": 1.475, "with_H": {"harmonic": 2283, "anharmonic_fundamental": 2224}, "with_D": {"harmonic": 1643, "anharmonic_fundamental": 1612}}], "harmonic_modes_of_its_H_with_all_other_atoms_held_per_cm": [584, 610, 2250], "their_zero_point_energy_eV": {"H": 0.213, "D": 0.151}}, "run_times": ["r²SCAN relaxation in our DFT code, 25 runs (288 to 290 atoms): 94 to 582 s each on 16 vCPUs (AMD EPYC, Intel Xeon).", "search of the defect's forms with the learned potential PET-MAD, 4 runs (288 to 290 atoms): 180 to 615 s each on 16 vCPUs (AMD EPYC).", "r²SCAN single point with a search for lower states in our DFT code, 10 runs (288 to 290 atoms): 196 to 1,152 s each on 32 vCPUs (AMD EPYC, Intel Xeon).", "r²SCAN rough single points on the proposed forms in our DFT code, 7 runs (288 to 290 atoms): 126 to 334 s each on 16 vCPUs (AMD EPYC).", "r²SCAN relaxation in our DFT code, 9 runs (288 to 290 atoms): 170 to 592 s each on 32 vCPUs (AMD EPYC).", "HSE06 relaxation in our DFT code, 2 runs (289 atoms): 642 to 1,145 s each on 32 vCPUs (AMD EPYC, Intel Xeon).", "HSE06 single point with a search for lower states in our DFT code, 6 runs (288 to 290 atoms): 74 to 87 s each on one H200.", "HSE06 relaxation in our DFT code, 5 runs (288 to 290 atoms): 25 to 47 s each on one H200.", "HSE06 relaxation in our DFT code, 3 runs (288 to 290 atoms): 37 to 46 s each on one H100.", "HISS single point with a search for lower states in our DFT code, 3 runs (288 atoms): 84 to 104 s each on one H200.", "HISS single point with a search for lower states in our DFT code (289 atoms): 105 s on one H100.", "TASK single point with a search for lower states in our DFT code, 4 runs (288 to 289 atoms): 206 to 634 s each on 32 vCPUs (AMD EPYC).", "relaxations with a learned potential, and not DFT, 7 runs (289 to 290 atoms): 5 to 12 s each on one shared H100.", "HSE06 single point with a search for lower states in our DFT code (289 atoms): 2,745 s on 60 vCPUs (AMD EPYC).", "HISS single point with a search for lower states in our DFT code (289 atoms): 4,127 s on 60 vCPUs (Intel Xeon).", "r²SCAN displacements of hydrogen in our DFT code (289 atoms): 1,862 s on 16 vCPUs (Intel Xeon).", "HSE06 single point with a search for lower states in our DFT code (290 atoms): 86 s on one H100."]}